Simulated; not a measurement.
{"formula": "CrPSe3S", "space_group": "C2/m", "property": "Bader charges", "method": {"name": "r²SCAN+rVV10, with Bader's analysis of the density", "program": "our DFT code", "known_error": "In our tests on over 100 crystals, our DFT code's and VASP's mean charges of an element differed by 0.01 e in the median, and by about 0.3 e at most, in perchlorates, where our DFT code's match a calculation with all the electrons."}, "notes": ["A Bader charge is not an oxidation state: in a salt it's usually smaller, and in an alloy it also counts how the atoms share the space.", "Our own script averages the atoms' charges, and gives any maximum of the density on a bond between two like atoms of a non-metal or metalloid to those atoms.", "The remaining notes are on the crystal's structure and ground state.", "Without a U, the gap in r²SCAN+rVV10 of a compound with moments on an open d shell can be several times too narrow.", "r²SCAN+rVV10 can choose the wrong magnetic order, or give one to a crystal that really has none."], "values": {"mean_charges_e": {"Cr": 1.28, "P": 0.71, "Se": -0.4, "S": -0.78}, "mean_basin_volumes_Å3": {"Cr": 10.6, "P": 13.6, "Se": 28.4, "S": 25.2}}, "structure": {"cell": {"a": 11.249, "b": 7.478, "c": 6.41, "beta": 92.38}, "sites": [["Cr", "4g", 0, 0.2486, 0], ["P", "4i", 0.2905, 0, 0.1606], ["Se", "4i", 0.3721, 0, 0.8448], ["Se", "8j", 0.1341, 0.2581, 0.696], ["S", "4i", 0.1052, 0, 0.1846]], "relaxed_in": "r²SCAN+rVV10", "starting_structure": "a calculated one from the Open Quantum Materials Database"}, "ground_state": {"method": "r²SCAN+rVV10", "program": "our DFT code", "energy_above_hull_meV_per_atom": 12, "magnetic_order": "antiferromagnetic"}, "run_times": {"this_property": ["Our DFT code, r²SCAN+rVV10 single point with Bader charges (24 atoms, 80 k-points, spin-polarised): 42 s on 16 vCPUs (AMD EPYC)."]}}